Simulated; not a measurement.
{"formula": "CaYCu2Ge2", "space_group": "P-3m1", "property": "orbital make-up of the electronic states", "method": {"name": "r²SCAN, with Löwdin's projections of the states", "program": "our DFT code", "known_error": "In our tests on 61 crystals, our DFT code and VASP agreed within 0.05 eV on a centre and 1 point on a share nine times in ten, but another choice of orbitals often changes a share by 10 to 60% of itself, and typically moves a centre by 0.1 eV, or by 0.3 for an early metal's d and 0.7 for a metal's p."}, "notes": ["Our DFT code projects the states on free atoms' orbitals, made orthogonal by Löwdin's method, and our own script averages over energy, so counts and shares are approximate.", "A shell's centre is the mean energy of the middle 80% of its filled states, over all its element's atoms, and its marks are the means around their 10% and 90% points. Its count includes its share of the bonds, so a formally empty shell has one too.", "Energies are from the Fermi level, and states are counted down to −12 eV, or −17 for Y 4d, Ge 4s and Ge 4p. A shell may have gaps between its marks, so its centre is a mean and needn't be a level. Weight in a distant band can pull a mark far out, and the centre too.", "Densities of states are of both spins, and are converged to about 5%, except beside narrow peaks and in dips. Those at the Fermi level are averaged over about 0.1 eV, so beside a steep edge they take in its tail.", "The rest of the states lies in shells that aren't named, such as most elements' outer s, or in no orbital, as between the atoms. Most metals' empty p shells aren't projected on, so their neighbours' counts and shares take in part of that weight.", "The empty d shell of Ca is projected on for the shares, and not for the counts.", "The d shells of Ca and Y are wide enough to take in part of the neighbours' states, so their weight in the filled states and at the Fermi level can be too high."], "structure": {"cell": {"a": 4.133, "c": 8.089}, "sites": [["Ca", "1a", 0, 0, 0], ["Y", "1b", 0, 0, 0.5], ["Cu", "2d", "1/3", "2/3", 0.2596], ["Ge", "2d", "1/3", "2/3", 0.7397]], "relaxed_in": "r²SCAN", "starting_structure": "a calculated one from the Alexandria database"}, "values": {"filled_shells": {"Y 4d": {"electrons_per_atom": 2.0, "centre_eV": -2.39, "lower_mark_eV": -7.3, "upper_mark_eV": -0.3}, "Cu 3d": {"electrons_per_atom": 9.7, "centre_eV": -3.06, "lower_mark_eV": -3.8, "upper_mark_eV": -2.2}, "Ge 4s": {"electrons_per_atom": 1.5, "centre_eV": -8.43, "lower_mark_eV": -9.3, "upper_mark_eV": -4.2}, "Ge 4p": {"electrons_per_atom": 3.7, "centre_eV": -2.1, "lower_mark_eV": -4.4, "upper_mark_eV": -0.3}}, "states_at_the_fermi_level_per_eV_per_atom": 0.35, "mean_states_per_eV_per_atom_in_ranges_from_the_fermi_level": {"−1.5 to 0 eV": 0.66, "−0.3 to 0 eV": 0.68, "0 to 0.3 eV": 0.26, "0 to 1.5 eV": 0.31}, "shares_at_the_fermi_level_percent": {"Ge 4p": 55, "Y 4d": 16, "Cu 3d": 12, "Ca 3d": 9, "Ge 4s": 1, "the rest": 6}, "states_at_the_fermi_level_per_eV_per_atom_of_its_element": {"Ca 3d": 0.2, "Y 4d": 0.33, "Cu 3d": 0.13, "Ge 4s": 0.011, "Ge 4p": 0.57}}, "ground_state": {"method": "r²SCAN", "program": "our DFT code", "energy_above_hull_meV_per_atom": 0, "magnetic_order": "none"}, "notes_on_the_results": {"notes": ["Within 1.5 eV of the Fermi level the density of states, per eV and atom and averaged over about 0.1 eV, is highest (0.96) at −0.30 eV. It stays above half of that from −1.73 to −0.08 eV, which reaches beyond those 1.5 eV. Within 1.5 eV of the Fermi level it is lowest (0.19) at +0.55 eV."]}, "run_times": {"this_property": ["Our DFT code, r²SCAN single point with density of states, 2 runs (6 atoms, 500 k-points, 2,592-point k-mesh for the density of states): 13 to 14 s each on 16 vCPUs (AMD EPYC).", "Of these, the runs added for the analysis of the shells (methods run: r²SCAN) used 3.5 vCPU-minutes.", "Of these, the runs added for the analysis of the Fermi level (methods run: r²SCAN) used 3.7 vCPU-minutes.", "A calculation may also rest on runs that weren't added for it."]}}